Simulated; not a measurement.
{"material": "PbSnO₃/LaSc₀.₇₅In₀.₂₅O₃ on PbSnO₃(001)", "family": "junctions of perovskite oxides", "design": {"substrate": "PbSnO3", "face": "001", "first": "PbSnO3", "second": "LaSc0.75In0.25O3"}, "junction": "PbSnO₃/LaSc₀.₇₅In₀.₂₅O₃ on PbSnO₃(001)", "structure": "perovskite", "substrate": "PbSnO₃", "face": "(001)", "method": {"program": "dft", "version": "0.2.0 for most permittivities and relaxations of superlattices", "settings": "PAW at 520 eV. Each layer is relaxed in r²SCAN as a strained bulk crystal. Its band edges are those of a dielectric-dependent hybrid, which is PBE0 with its share of exact exchange set once to the inverse of the layer's electronic permittivity in r²SCAN. r²SCAN adds the shifts from a finer k-mesh and from spin–orbit coupling. The potentials at the atoms of an r²SCAN superlattice line up the two layers, whose middles are held while the interfaces relax, and the barriers are the mean of its two interfaces'."}, "check_against_measurements": {"summary": "The barrier for holes was compared with five measured junctions (Schafranek et al., 2011; Treske et al., 2015; Baniecki et al., 2017; Kim et al., 2019; Hoffmann et al., 2026), which are too few for a verdict. Two of the five are photoemission values that their authors think 0.3 and 0.4 eV too small, and two more junctions were left out since laboratories disagree. Its mean error was 0.58 eV in a value, more than the measured values' mean size of 0.34 eV, and 0.43 eV in a change between two junctions, which beats predicting no change (0.73 eV) only through one of the five. Two barriers calculated as 1.1 eV were measured as 0.16 and 0.30 eV, and one calculated as −0.54 eV as 0.15 eV. HSE06, which hadn't been chosen beforehand, did better on the same five, with 0.37 eV in a value and 0.16 eV in a change. The barrier for electrons did worse than predicting no change, with a mean error of 1.2 eV on six junctions, whose values were derived from valence offsets and gaps, or from tunnelling fits that their authors call underestimates (Kim et al., 2017 and 2019; Cho et al., 2021). Alloys and the gaps are unchecked.", "properties": {"barrier for holes": {"bar": "missed, with too few cases, an error in a change of 0.43 eV, against a bar of 0.35 and 0.73 for predicting no change, and an error in a value of 0.58 eV, against a bar of 0.17", "least_change_taken_as_resolved": "0.75 eV"}}, "failed": {"barrier for electrons": "an error in a change of 0.83 eV, against a bar of 0.13 and 0.27 for predicting no change"}}, "warnings": "An alloy is one small ordered cell, the interfaces are undoped, and the atoms don't vibrate. Whether a layer could be grown, or would relax its strain, separate or take another structure, is untested. Each bulk layer keeps a centre of inversion, so a ferroelectric is calculated unpolarised. The superlattice's free planes can polarise. In five junctions with a titanate, barring their moves in the plane changed the r²SCAN line-up by up to 0.05 eV. Relaxed in the DFT code's r²SCAN, eleven alloys' lattice constants lay from 0.1% below to 0.8% above the interpolated ones, so an alloy's strains can be out by that much. Two B cations in equal amounts are in rock-salt order, whose gap may be far from a random alloy's. The layers share an AO plane at one interface and a BO₂ plane at the other, and the barriers are the mean of the two. Those planes leave no charge even where the cations' valences differ, so any electron gas is left out.", "definitions": "The barrier for electrons is the second layer's conduction edge less the first's, and that for holes is the first's valence edge less the second's. Of the four methods, the last is the result, and the only one that the check against measurements speaks of. The substrate only sets the lattice in the plane. Strain is positive under tension, against a lattice that in an alloy is interpolated linearly between calculated ones.", "barriers_from_the_first_layer_into_the_second_eV": {"r²SCAN": {"electrons": 2.076, "holes": 0.296}, "HSE06": {"electrons": 2.628, "holes": 0.431}, "dielectric-dependent hybrid": {"electrons": 2.722, "holes": 0.624}, "that hybrid with spin–orbit coupling": {"electrons": 2.762, "holes": 0.606}}, "calculated_alignment": "straddling (type I)", "layers": [{"material": "PbSnO₃", "is_an_ordered_model_of_an_alloy": false, "strains_along_the_cell_vectors_in_the_plane_percent": [0.0, 0.0], "principal_strains_in_the_plane_percent": [0.0, 0.0], "strain_along_the_growth_percent": -0.24, "mean_bonds_A": {"Sn–O": 2.066}, "mean_B_O_B_angles_degrees": {"in the plane": 160.4, "across the plane": 159.3}, "electronic_permittivity_r2scan": 5.58, "share_of_exact_exchange": 0.179, "orbitals_of_the_edges_r2scan": {"valence": {"O 2p": 0.794, "Pb 6s": 0.194, "Pb 6p": 0.005}, "conduction": {"O 2s": 0.125, "O 2p": 0.263, "Sn 5s": 0.56, "Pb 6s": 0.045, "Pb 6p": 0.006}}, "gap_eV": {"r²SCAN": 2.191, "HSE06": 2.878, "dielectric-dependent hybrid": 3.022, "that hybrid with spin–orbit coupling": 3.003}, "structure_before_relaxing_A": {"symbols": ["O", "O", "O", "O", "O", "O", "O", "O", "O", "O", "O", "O", "Sn", "Sn", "Sn", "Sn", "Pb", "Pb", "Pb", "Pb"], "cell": [[5.759, 0.0, 0.0], [0.0, 5.759, 0.0], [0.0, 0.0, 8.144]], "positions": [[1.295775, 1.583725, -0.203611], [4.175275, 1.295775, 0.203611], [1.583725, 4.463225, -0.203611], [4.463225, 4.175275, 0.203611], [0.287934, 0.0, 2.036], [2.591566, 2.8795, 2.036], [1.295775, 1.583725, 4.275611], [4.175275, 1.295775, 3.868389], [1.583725, 4.463225, 4.275611], [4.463225, 4.175275, 3.868389], [-0.287934, 0.0, 6.108], [3.167434, 2.8795, 6.108], [0.0, 0.0, 0.0], [2.8795, 2.8795, 0.0], [0.0, 0.0, 4.072], [2.8795, 2.8795, 4.072], [2.8795, 0.0, 2.036], [0.0, 2.8795, 2.036], [2.8795, 0.0, 6.108], [0.0, 2.8795, 6.108]]}, "structure_after_relaxing_A": {"symbols": ["O", "O", "O", "O", "O", "O", "O", "O", "O", "O", "O", "O", "Sn", "Sn", "Sn", "Sn", "Pb", "Pb", "Pb", "Pb"], "cell": [[5.759, 0.0, 0.0], [0.0, 5.759, 0.0], [0.0, 0.0, 8.124748]], "positions": [[1.300225, 1.57681, 7.831419], [4.179725, 1.30269, 0.293329], [1.579275, 4.45631, 7.831419], [4.458775, 4.18219, 0.293329], [0.369822, 0.029134, 2.031187], [2.509678, 2.908634, 2.031187], [1.300225, 1.57681, 4.355703], [4.179725, 1.30269, 3.769045], [1.579275, 4.45631, 4.355703], [4.458775, 4.18219, 3.769045], [5.389178, -0.029134, 6.093561], [3.249322, 2.850366, 6.093561], [0.0, -0.0, 0.0], [2.8795, 2.8795, 0.0], [0.0, -0.0, 4.062374], [2.8795, 2.8795, 4.062374], [2.92934, -0.06949, 2.031187], [-0.04984, 2.81001, 2.031187], [2.82966, 0.06949, 6.093561], [0.04984, 2.94899, 6.093561]]}}, {"material": "LaSc₀.₇₅In₀.₂₅O₃", "is_an_ordered_model_of_an_alloy": true, "strains_along_the_cell_vectors_in_the_plane_percent": [0.0, 0.0], "principal_strains_in_the_plane_percent": [0.0, 0.0], "strain_along_the_growth_percent": -0.08, "mean_bonds_A": {"In–O": 2.158, "Sc–O": 2.107}, "mean_B_O_B_angles_degrees": {"in the plane": 148.2, "across the plane": 146.2}, "electronic_permittivity_r2scan": 4.57, "share_of_exact_exchange": 0.219, "orbitals_of_the_edges_r2scan": {"valence": {"O 2p": 0.938, "In 4d": 0.015, "Sc 3d": 0.006, "La 5p": 0.021, "La 5d": 0.012}, "conduction": {"O 2p": 0.028, "Sc 3d": 0.597, "La 5d": 0.078, "La 4f": 0.295}}, "gap_eV": {"r²SCAN": 4.562, "HSE06": 5.937, "dielectric-dependent hybrid": 6.367, "that hybrid with spin–orbit coupling": 6.37}, "structure_before_relaxing_A": {"symbols": ["O", "O", "O", "O", "O", "O", "O", "O", "O", "O", "O", "O", "In", "Sc", "Sc", "Sc", "La", "La", "La", "La"], "cell": [[5.759, 0.0, 0.0], [0.0, 5.759, 0.0], [0.0, 0.0, 8.145]], "positions": [[1.295775, 1.583725, -0.203611], [4.175275, 1.295775, 0.203611], [1.583725, 4.463225, -0.203611], [4.463225, 4.175275, 0.203611], [0.287969, 0.0, 2.03625], [2.591531, 2.8795, 2.03625], [1.295775, 1.583725, 4.276111], [4.175275, 1.295775, 3.868889], [1.583725, 4.463225, 4.276111], [4.463225, 4.175275, 3.868889], [-0.287969, 0.0, 6.10875], [3.167469, 2.8795, 6.10875], [0.0, 0.0, 0.0], [2.8795, 2.8795, 0.0], [0.0, 0.0, 4.0725], [2.8795, 2.8795, 4.0725], [2.8795, 0.0, 2.03625], [0.0, 2.8795, 2.03625], [2.8795, 0.0, 6.10875], [0.0, 2.8795, 6.10875]]}, "structure_after_relaxing_A": {"symbols": ["O", "O", "O", "O", "O", "O", "O", "O", "O", "O", "O", "O", "In", "Sc", "Sc", "Sc", "La", "La", "La", "La"], "cell": [[5.759, 0.0, 0.0], [-0.0, 5.759, 0.0], [-0.003868, -0.005458, 8.13837]], "positions": [[1.183511, 1.737525, 7.692084], [4.015991, 1.181453, 0.455403], [1.739142, 4.572089, 7.682967], [4.571622, 4.016017, 0.446286], [0.591796, 0.193864, 2.073004], [2.298859, 3.069433, 2.038697], [1.189447, 1.693739, 4.503311], [4.068217, 1.182458, 3.642292], [1.686915, 4.571083, 4.496078], [4.565685, 4.059802, 3.635059], [5.163336, -0.199322, 6.065366], [3.456273, 2.684109, 6.099673], [-0.0, 0.0, 0.0], [2.8795, 2.8795, 0.0], [-0.001934, -0.002729, 4.069185], [2.877566, 2.876771, 4.069185], [2.941486, -0.244547, 2.051728], [-0.056803, 2.638527, 2.04786], [2.813646, 0.239089, 6.086642], [0.052935, 3.115015, 6.09051]]}}], "superlattice": {"thicknesses_A": {"LaSc₀.₇₅In₀.₂₅O₃": 22.4, "PbSnO₃": 26.4}, "atoms_held": [1, 3, 6, 8, 11, 14, 17, 20, 23, 26, 29, 31, 34, 36, 39, 42, 45, 48, 51, 53, 56, 59, 63, 66, 70, 73, 76, 79, 82, 85, 89, 92, 95, 98, 102, 105, 108, 111, 115, 118], "structure_before_relaxing_A": {"symbols": ["O", "O", "O", "O", "O", "O", "O", "O", "O", "O", "O", "O", "O", "O", "O", "O", "O", "O", "O", "O", "O", "O", "O", "O", "O", "O", "O", "O", "O", "O", "O", "O", "O", "In", "In", "In", "Sc", "Sc", "Sc", "Sc", "Sc", "Sc", "Sc", "Sc", "La", "La", "La", "La", "La", "La", "La", "La", "La", "La", "La", "O", "O", "O", "O", "O", "O", "O", "O", "O", "O", "O", "O", "O", "O", "O", "O", "O", "O", "O", "O", "O", "O", "O", "O", "O", "O", "O", "O", "O", "O", "O", "O", "O", "O", "O", "O", "O", "O", "O", "Sn", "Sn", "Sn", "Sn", "Sn", "Sn", "Sn", "Sn", "Sn", "Sn", "Sn", "Sn", "Sn", "Pb", "Pb", "Pb", "Pb", "Pb", "Pb", "Pb", "Pb", "Pb", "Pb", "Pb", "Pb", "Pb"], "cell": [[5.759, 0.0, 0.0], [-0.0, 5.759, 0.0], [-0.010637, -0.01501, 48.785948]], "positions": [[1.176742, 1.727974, 48.339663], [1.183511, 1.737525, 7.692084], [1.179643, 1.732067, 15.830454], [4.012123, 1.175995, 8.593773], [4.008255, 1.170537, 16.732143], [1.732373, 4.562538, 48.330546], [1.739142, 4.572089, 7.682967], [1.735274, 4.566631, 15.821337], [4.567754, 4.010559, 8.584656], [4.563886, 4.005101, 16.723026], [0.591796, 0.193864, 2.073004], [0.587928, 0.188406, 10.211374], [0.58406, 0.182948, 18.349744], [2.298859, 3.069433, 2.038697], [2.294991, 3.063975, 10.177067], [2.291123, 3.058517, 18.315437], [1.189447, 1.693739, 4.503311], [1.185579, 1.688281, 12.641681], [1.181711, 1.682823, 20.780051], [4.068217, 1.182458, 3.642292], [4.064349, 1.177, 11.780662], [4.060481, 1.171542, 19.919032], [1.686915, 4.571083, 4.496078], [1.683047, 4.565625, 12.634448], [1.679179, 4.560167, 20.772818], [4.565685, 4.059802, 3.635059], [4.561817, 4.054344, 11.773429], [4.557949, 4.048886, 19.911799], [5.163336, 5.559678, 6.065366], [5.159468, 5.55422, 14.203736], [3.456273, 2.684109, 6.099673], [3.452405, 2.678651, 14.238043], [3.448537, 2.673193, 22.376413], [-0.0, 0.0, -0.0], [5.755132, 5.753542, 8.13837], [5.751264, 5.748084, 16.27674], [2.875632, 2.874042, 8.13837], [2.871764, 2.868584, 16.27674], [5.757066, 5.756271, 4.069185], [5.753198, 5.750813, 12.207555], [5.74933, 5.745355, 20.345925], [2.877566, 2.876771, 4.069185], [2.873698, 2.871313, 12.207555], [2.86983, 2.865855, 20.345925], [2.941486, 5.514453, 2.051728], [2.937618, 5.508995, 10.190098], [2.93375, 5.503537, 18.328468], [5.702197, 2.638527, 2.04786], [5.698329, 2.633069, 10.18623], [5.694461, 2.627611, 18.3246], [2.813646, 0.239089, 6.086642], [2.809778, 0.233631, 14.225012], [0.052935, 3.115015, 6.09051], [0.049067, 3.109557, 14.22888], [0.045199, 3.104099, 22.36725], [1.289588, 1.5618, 24.118376], [1.289588, 1.5618, 32.243124], [1.289588, 1.5618, 40.367872], [4.169088, 1.28768, 24.705034], [4.169088, 1.28768, 32.829781], [4.169088, 1.28768, 40.95453], [4.179725, 1.30269, 0.293329], [1.568638, 4.441301, 24.118376], [1.568638, 4.441301, 32.243124], [1.568638, 4.441301, 40.367872], [4.448138, 4.167181, 24.705034], [4.448138, 4.167181, 32.829781], [4.448138, 4.167181, 40.95453], [4.458775, 4.18219, 0.293329], [0.359185, 0.014125, 26.442892], [0.359185, 0.014125, 34.56764], [0.359185, 0.014125, 42.692387], [2.499041, 2.893625, 26.442892], [2.499041, 2.893624, 34.56764], [2.499041, 2.893625, 42.692387], [1.289588, 1.5618, 28.767407], [1.289588, 1.5618, 36.892156], [1.289588, 1.5618, 45.016904], [4.169088, 1.28768, 28.18075], [4.169088, 1.28768, 36.305498], [4.169088, 1.28768, 44.430246], [1.568638, 4.441301, 28.767407], [1.568638, 4.441301, 36.892156], [1.568638, 4.441301, 45.016904], [4.448138, 4.167181, 28.18075], [4.448138, 4.167181, 36.305498], [4.448138, 4.167181, 44.430246], [5.378541, 5.714857, 22.380518], [5.378541, 5.714857, 30.505266], [5.378541, 5.714856, 38.630014], [5.378541, 5.714857, 46.754762], [3.238685, 2.835356, 30.505266], [3.238685, 2.835356, 38.630014], [3.238685, 2.835356, 46.754762], [5.748363, 5.743991, 24.411704], [5.748363, 5.743991, 32.536452], [5.748363, 5.743991, 40.6612], [2.868863, 2.86449, 24.411704], [2.868863, 2.86449, 32.536452], [2.868863, 2.86449, 40.6612], [2.8795, 2.8795, 0.0], [5.748363, 5.743991, 28.474079], [5.748363, 5.743991, 36.598826], [5.748363, 5.743991, 44.723574], [2.868863, 2.86449, 28.474079], [2.868863, 2.86449, 36.598826], [2.868863, 2.86449, 44.723574], [2.918703, 5.674501, 26.442892], [2.918703, 5.674501, 34.56764], [2.918703, 5.6745, 42.692387], [5.698523, 2.795, 26.442892], [5.698523, 2.795, 34.56764], [5.698523, 2.795, 42.692387], [2.819023, 0.054481, 22.380518], [2.819023, 0.054481, 30.505266], [2.819023, 0.054481, 38.630014], [2.819023, 0.054481, 46.754762], [0.039203, 2.93398, 30.505266], [0.039203, 2.93398, 38.630014], [0.039203, 2.93398, 46.754762]]}, "structure_after_relaxing_A": {"symbols": ["O", "O", "O", "O", "O", "O", "O", "O", "O", "O", "O", "O", "O", "O", "O", "O", "O", "O", "O", "O", "O", "O", "O", "O", "O", "O", "O", "O", "O", "O", "O", "O", "O", "In", "In", "In", "Sc", "Sc", "Sc", "Sc", "Sc", "Sc", "Sc", "Sc", "La", "La", "La", "La", "La", "La", "La", "La", "La", "La", "La", "O", "O", "O", "O", "O", "O", "O", "O", "O", "O", "O", "O", "O", "O", "O", "O", "O", "O", "O", "O", "O", "O", "O", "O", "O", "O", "O", "O", "O", "O", "O", "O", "O", "O", "O", "O", "O", "O", "O", "Sn", "Sn", "Sn", "Sn", "Sn", "Sn", "Sn", "Sn", "Sn", "Sn", "Sn", "Sn", "Sn", "Pb", "Pb", "Pb", "Pb", "Pb", "Pb", "Pb", "Pb", "Pb", "Pb", "Pb", "Pb", "Pb"], "cell": [[5.759, 0.0, 0.0], [0.0, 5.759, 0.0], [-0.010637, -0.01501, 48.785948]], "positions": [[1.141634, 1.791733, 48.603605], [1.183511, 1.737525, 7.692084], [1.1759, 1.732643, 15.827533], [4.012123, 1.175995, 8.593773], [3.996825, 1.163207, 16.728162], [1.821284, 4.626174, 48.620277], [1.739142, 4.572089, 7.682967], [1.731666, 4.566605, 15.823536], [4.567754, 4.010559, 8.584656], [4.558248, 4.009052, 16.733916], [0.527613, 0.165589, 2.094091], [0.587928, 0.188406, 10.211374], [0.568969, 0.179529, 18.348162], [2.350464, 3.018899, 2.065979], [2.294991, 3.063975, 10.177067], [2.309496, 3.049112, 18.310819], [1.184149, 1.697924, 4.498381], [1.185579, 1.688281, 12.641681], [1.077185, 1.768916, 20.671915], [4.064689, 1.180141, 3.681778], [4.064349, 1.177, 11.780662], [4.057879, 1.187589, 19.910466], [1.697989, 4.577171, 4.480563], [1.683047, 4.565625, 12.634448], [1.634886, 4.530978, 20.673596], [4.57006, 4.04918, 3.684942], [4.561817, 4.054344, 11.773429], [4.54755, 4.051327, 19.987168], [5.164182, 5.556617, 6.079388], [5.159468, 5.55422, 14.203736], [3.453885, 2.68199, 6.113538], [3.452405, 2.678651, 14.238043], [3.351826, 2.881016, 22.413435], [0.008693, -0.049681, -0.005832], [5.755132, 5.753542, 8.13837], [5.744752, 5.751222, 16.277329], [2.875632, 2.874042, 8.13837], [2.873403, 2.864798, 16.277062], [5.744461, 5.749525, 4.085566], [5.753198, 5.750813, 12.207555], [5.747969, 5.761392, 20.342965], [2.892222, 2.876856, 4.102215], [2.873698, 2.871313, 12.207555], [2.838286, 2.827984, 20.336983], [2.907764, 5.538099, 2.08195], [2.937618, 5.508995, 10.190098], [2.921671, 5.493414, 18.332886], [5.705743, 2.627574, 2.083233], [5.698329, 2.633069, 10.18623], [5.696843, 2.637312, 18.346319], [2.815169, 0.236567, 6.094874], [2.809778, 0.233631, 14.225012], [0.050232, 3.112889, 6.098434], [0.049067, 3.109557, 14.22888], [0.016211, 3.082117, 22.306229], [1.209679, 1.648879, 24.050647], [1.289588, 1.5618, 32.243124], [1.325865, 1.541874, 40.347922], [4.165984, 1.295045, 24.758189], [4.169088, 1.28768, 32.829781], [4.237601, 1.370838, 40.954549], [4.076635, 1.288396, 0.49732], [1.535314, 4.417228, 24.029346], [1.568638, 4.441301, 32.243124], [1.536562, 4.42338, 40.343385], [4.489886, 4.135992, 24.709346], [4.448138, 4.167181, 32.829781], [4.387231, 4.247614, 40.952588], [4.476962, 4.088522, 0.528469], [0.381221, 0.003268, 26.4356], [0.359185, 0.014125, 34.56764], [0.364711, 0.091933, 42.674322], [2.490366, 2.891568, 26.433265], [2.499041, 2.893624, 34.56764], [2.50316, 2.988685, 42.674691], [1.308748, 1.545286, 28.780056], [1.289588, 1.5618, 36.892156], [1.318854, 1.578751, 44.971419], [4.171229, 1.292545, 28.174883], [4.169088, 1.28768, 36.305498], [4.261303, 1.40808, 44.372179], [1.553758, 4.428642, 28.772637], [1.568638, 4.441301, 36.892156], [1.572704, 4.464484, 44.981338], [4.4261, 4.193473, 28.168084], [4.448138, 4.167181, 36.305498], [4.367051, 4.276503, 44.396401], [5.355967, 5.606966, 22.415509], [5.379286, 5.710841, 30.503311], [5.378541, 5.714856, 38.630014], [5.39825, 5.968837, 46.69703], [3.240338, 2.828444, 30.502139], [3.238685, 2.835356, 38.630014], [3.21841, 3.013781, 46.759518], [5.742587, 5.772792, 24.414947], [5.748363, 5.743991, 32.536452], [5.751523, 5.751883, 40.65159], [2.872138, 2.862722, 24.404831], [2.868863, 2.86449, 32.536452], [2.867824, 2.872882, 40.653769], [2.864007, 2.871006, 0.019367], [5.754675, 5.74993, 28.472422], [5.748363, 5.743991, 36.598826], [5.753299, 5.742286, 44.691557], [2.864901, 2.868923, 28.47007], [2.868863, 2.86449, 36.598826], [2.877057, 2.868904, 44.700845], [2.944422, 5.689186, 26.470411], [2.918703, 5.674501, 34.56764], [2.931606, 5.614172, 42.67629], [5.691565, 2.823648, 26.431707], [5.698523, 2.795, 34.56764], [5.682312, 2.737762, 42.671772], [2.806219, 0.021223, 22.28532], [2.821338, 0.064149, 30.507433], [2.819023, 0.054481, 38.630014], [2.83361, -0.142512, 46.714071], [0.044194, 2.941266, 30.512659], [0.039203, 2.93398, 38.630014], [0.037389, 2.675379, 46.708697]]}}, "run_times": ["r²SCAN relaxation of a strained layer in the DFT code, 4 runs (20 atoms): 41 to 138 s each on 16 vCPUs (AMD EPYC).", "r²SCAN bands and permittivity of a strained layer in the DFT code, 2 runs (20 atoms): 135 to 223 s each on 16 vCPUs (AMD EPYC, Intel Xeon).", "r²SCAN, HSE06, dielectric-dependent hybrid and spin–orbit levels of a strained layer in the DFT code, 2 runs (20 atoms): 162 to 395 s each on 16 vCPUs (AMD EPYC, Intel Xeon).", "r²SCAN relaxation of the superlattice (120 atoms): 310 s on 16 vCPUs (AMD EPYC)."]}